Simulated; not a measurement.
{"formula": "TiO2", "space_group": "Pbca", "property": "lattice thermal conductivity", "of": {"temperature_K": 600}, "method": {"name": "the phonons' Boltzmann equation with three-phonon, four-phonon and isotope scattering, and wave-like tunnelling between branches, on forces from r²SCAN", "program": "The DFT code, phono3py 4.13 and FourPhonon 1.3, with our own scripts for the force constants", "known_error": "In our tests near 300 K, some in PBEsol, crystals that were too anharmonic for this method or had imaginary modes came out at 0.3 to 4 times the measured value."}, "notes": ["Wavevectors q are in the reciprocal axes of the conventional cell.", "The remaining notes are on the crystal's structure and ground state.", "The gap in r²SCAN is typically 20 to 30% too narrow, by our tests."], "caution": "Some of these results are doubtful; see the notes after them.", "structure": {"cell": {"a": 5.136, "b": 9.188, "c": 5.453}, "sites": [["Ti", "8c", 0.1382, 0.129, 0.0945], ["O", "8c", 0.0354, 0.7303, 0.11], ["O", "8c", 0.1829, 0.5102, 0.3509]], "relaxed_in": "r²SCAN", "starting_structure": "a measured one from the Crystallography Open Database"}, "values": {"conductivity_W_per_m_K": null}, "ground_state": {"method": "r²SCAN", "program": "dft", "energy_above_hull_meV_per_atom": 0, "magnetic_order": "none"}, "notes_on_the_results": {"notes": ["The conductivity isn't settled, since at 600 K the calculated widths of its phonons are on average 8.6% of their frequencies, and we trust this perturbation theory only up to 8%. The fitted force constants give no imaginary phonon.", "The solution itself came to 3.35 W/(m K), as a mean over directions. That and the figures below may be far off, and count as no values. In our tests, crystals that were too anharmonic mostly came out at 0.4 to 0.9 times their measured conductivities, but CuI at 4 times. The force constants were fitted to the forces in 58 randomly displaced supercells, with Born charges found by perturbation theory with r²SCAN.", "By direction, the solution came to 3.29 W/(m K) along a, 3.21 along b and 3.56 along c.", "The heat capacity is 3.54 MJ/(m³ K). In displacements as large as classical thermal motion's, the cubic forces are 19% of the harmonic ones. The strongest bonds set that figure, which says little of a loosely held atom. Over all the modes, most of which carry little heat, the phonons' widths are on average 8.6% of their frequencies. Four-phonon collisions make 13% of the scattering of those that carry the heat.", "Half of the heat is carried by phonons below 97 cm⁻¹, and nine tenths below 320, in a spectrum that reaches 866. Half is carried by free paths of over 9.0 nm, in modes that hold 0.60% of the heat capacity. Half is carried by phonons that are faster than 4.1 km/s, and half by those that live longer than 1.5 ps. These medians follow whichever modes still carry the heat, so more scattering can raise them.", "By frequency, in steps of 50 cm⁻¹ from zero, the shares of the heat are 17, 34, 19, 8, 8, 4, 3, 2, 1 and 1%, with 4% above 500. By branch, counted from the lowest at each wavevector, the first 6 carry 24, 19, 20, 2, 4 and 0%, and the other 66 together 31%.", "These are the 8 modes with the largest shares of the heat on this mesh of 245 wavevectors, each with its number of equivalent wavevectors, its frequency, speed and lifetime, and their joint share: branch 1 at q = (0, 1/5, 1/7), ×4, 48 cm⁻¹, 4.1 km/s, 13 ps, 4.3%; branch 3 at q = (0, 1/5, 0), ×2, 62 cm⁻¹, 8.5 km/s, 5.7 ps, 4.0%; branch 3 at q = (0, 0, 1/7), ×2, 78 cm⁻¹, 8.7 km/s, 3.4 ps, 3.3%; branch 3 at q = (1/7, 0, 0), ×2, 79 cm⁻¹, 8.1 km/s, 3.7 ps, 3.3%; branch 3 at q = (1/7, 1/5, 0), ×4, 105 cm⁻¹, 8.5 km/s, 1.9 ps, 3.0%; branch 1 at q = (1/7, 1/5, 0), ×4, 47 cm⁻¹, 3.9 km/s, 9.1 ps, 2.9%; branch 1 at q = (1/7, 0, 1/7), ×4, 57 cm⁻¹, 4.2 km/s, 6.4 ps, 2.5%; branch 2 at q = (1/7, 1/5, 1/7), ×8, 66 cm⁻¹, 4.2 km/s, 3.4 ps, 2.3%. The modes nearest Γ also stand for the longer waves that the mesh misses, so their shares, and those of the lowest frequencies, depend on the mesh.", "It would be 9% higher without four-phonon scattering, the same with one isotope of each element, and the same by relaxation times. Tunnelling between modes gives 41% of it, or 1.4 W/(m K), which is left out of the shares of the heat above. Tunnelling isn't calculated again for any figure in grains, with one isotope or without four-phonon scattering. Our own correction for the longest sound waves, which phono3py's mesh samples poorly, gives 10% of the conductivity. In grains of 100 nm, whose walls scatter every phonon, it is 3.08 W/(m K), or 92% as much.", "At 600 K its phonons are strongly damped. Heat then also shifts their frequencies, which is left out, and can change the value by a third or more.", "A separate calculation of its harmonic spectrum, by frozen waves, found no imaginary mode at its own wavevectors."]}, "run_times": {"this_property": ["Drawing of randomly displaced supercells: 2 s on 4 vCPUs (AMD EPYC).", "r²SCAN single point, 62 runs: from 11 s (72 atoms, 2×2×2 k-mesh) to 89 s (120 atoms, 2×2×2 k-mesh) on 16 vCPUs, summing to 35 min.", "r²SCAN DFPT permittivity and Born charges with their ground state (24 atoms, 72 k-points, 192-point k-mesh for the field's response in a reduced basis): 1.8 min on 16 vCPUs (AMD EPYC).", "phono3py and FourPhonon, phonon Boltzmann transport with three-phonon scattering and randomly sampled four-phonon processes, after a fit of force constants to given forces (24 atoms, 245 three-phonon q-points): 3.0 min on 16 vCPUs (AMD EPYC).", "Together these used 11 vCPU-hours."]}}